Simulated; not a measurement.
{"formula": "Mg2Rh3In", "space_group": "P4/mmm", "property": "plasma frequency and Fermi velocity", "method": {"name": "r²SCAN", "program": "The DFT code and BoltzTraP2 26.3.1", "known_error": "In our tests on 28 metals, its plasma frequencies missed the measured ones by 13% in the median and were mostly too high, most of all in the magnets Fe and FeSn, at 1.7 and 2.6 times the measured."}, "notes": ["BoltzTraP2 interpolated the bands from 216 irreducible k-points. The sums over the Fermi surface are at 300 K, without spin–orbit coupling. The plasma frequency is Drude's, unscreened. All electrons are taken to have one mean free path λ, which isn't calculated. Correlations that make electrons heavier are left out."], "caution": "The crystal's structure or ground state is in some doubt; see the notes after the results.", "values": {"plasma_frequency_eV": 5.92, "rms_fermi_velocity_1e5_m_per_s": 7.31, "resistivity_times_mean_free_path_1e-16_ohm_m2": 10.6, "lowest_plasma_frequency_eV": 5.45, "highest_plasma_frequency_eV": 6.14, "resistivity_times_mean_free_path_along_best_axis_1e-16_ohm_m2": 9.67, "resistivity_times_mean_free_path_along_worst_axis_1e-16_ohm_m2": 13.0}, "structure": {"cell": {"a": 3.138, "c": 9.338}, "sites": [["Mg", "2g", 0, 0, 0.162], ["Rh", "1c", 0.5, 0.5, 0], ["Rh", "2h", 0.5, 0.5, 0.3288], ["In", "1b", 0, 0, 0.5]], "relaxed_in": "r²SCAN", "starting_structure": "a calculated one from the Alexandria database"}, "ground_state": {"method": "r²SCAN", "program": "dft", "energy_above_hull_meV_per_atom": 29, "magnetic_order": "none"}, "notes_on_the_results": {"notes": ["The plasma frequency is 6.14 eV in the ab plane and 5.45 along c, with a root mean square of 5.92. On their own k-mesh, these sums have 0.38 states per eV and atom at the Fermi level.", "The resistivity times λ is 9.67 × 10⁻¹⁶ Ω m² in the ab plane and 13.0 along c, with a harmonic mean of 10.6.", "The remaining notes are on the crystal's structure and ground state.", "Another structure of this formula, one from Alexandria in space group Cmmm, lies 20 meV per atom below the crystal."]}, "run_times": {"this_property": ["r²SCAN single point with band energies, 3 runs (6 atoms, 486 k-points): from 15 s (bands at 90 k-points) to 24 s (bands at 216 k-points) on 4 vCPUs (Intel Xeon), summing to 60 s.", "BoltzTraP2, band interpolation and Boltzmann transport, 2 runs (6 atoms, 8 bands): 15 s (90 irreducible k-points) and 15 s (216 irreducible k-points) on 4 vCPUs (AMD EPYC).", "Together these used 6.0 vCPU-minutes."]}}